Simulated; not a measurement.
{"formula": "CrRuIr4", "space_group": "C2/m", "property": "Mössbauer parameters", "of": {"nucleus": "193Ir"}, "method": {"name": "r²SCAN", "program": "dft", "known_error": "These runs use the DFT code's usual PAW data, as the ground state did."}, "notes": ["The hyperfine field rests on the calculated magnetic order, leaves out its orbital and dipolar parts, which can be as large, and isn't given as a value. It has hardly been tested at this nucleus, and may be several times off.", "Spin–orbit coupling is left out, which can move the gradients at and beside Ir. In our tests it moved some heavy elements' by next to nothing, and Bi's in Bi₂Se₃ by over half.", "The gradients are those of the magnetic state, whose order, uneven filling of the orbitals or slight distortion can give a site a gradient or an asymmetry that the structure's symmetry forbids.", "The remaining notes are on the crystal's structure and ground state.", "r²SCAN puts the magnetic metals Cr, Fe and Co too low in energy beside many of their compounds, so one that has been made can seem unstable, most of all where that element is among its competing phases.", "r²SCAN can give a metal moments that are too large, or that the real one lacks, and can choose the wrong order."], "caution": "Some of these results are doubtful; see the notes after them.", "structure": {"cell": {"a": 4.672, "b": 8.099, "c": 4.669, "beta": 109.7}, "sites": [["Cr", "2a", 0, 0, 0], ["Ru", "2d", 0, 0.5, 0.5], ["Ir", "4g", 0, 0.3354, 0], ["Ir", "4h", 0, 0.1653, 0.5]], "relaxed_in": "r²SCAN", "starting_structure": "a calculated one from the Alexandria database"}, "values": {"sites": {"Ir1": {"isomer_shift_mm_per_s": 0.61, "quadrupole_splitting_mm_per_s": 0.22, "Vzz_1e21_V_per_m2": 1.31, "asymmetry": 0.75, "Vzz_axis": "at 71° to its shortest bond (to Ir)", "contact_hyperfine_field_T": null}, "Ir2": {"isomer_shift_mm_per_s": 0.62, "quadrupole_splitting_mm_per_s": 0.47, "Vzz_1e21_V_per_m2": 2.93, "asymmetry": 0.45, "Vzz_axis": "at 88° to its shortest bond (to Ir)", "contact_hyperfine_field_T": null}}, "mean_isomer_shift_mm_per_s": 0.62}, "ground_state": {"method": "r²SCAN", "program": "dft", "energy_above_hull_meV_per_atom": 79, "magnetic_order": "antiferromagnetic"}, "notes_on_the_results": {"notes": ["The parameters are for atoms at rest. Velocities are for the γ ray of 73 keV. The splitting has the sign of eQVzz, for the ground level's tabulated quadrupole moment Q of +751 mb (Stone, IAEA, INDC(NDS)-0833, 2021). A site's number counts its element's sites in the structure's order.", "At Ir1, a coarser mesh of k-points changes the quadrupole splitting by 0.03 mm/s.", "At Ir1 the calculation gives a contact hyperfine field of size 8.4 T.", "At Ir2, a coarser mesh of k-points changes the quadrupole splitting by 0.03 mm/s.", "At Ir2 the calculation gives a contact hyperfine field of size 2.0 T.", "By Löwdin's projections in the DFT code, Ir1's d orbitals hold 7.86 electrons, and dxy + dx²−y² − (dxz + dyz)/2 − dz² is +0.02, with z along the axis of Vzz; Ir2's d orbitals hold 7.86 electrons, and dxy + dx²−y² − (dxz + dyz)/2 − dz² is −0.02, with z along the axis of Vzz. These counts move charge from anions to cations, so they compare only between sites with like neighbours, and to about 0.03 electron. A positive imbalance makes Vzz more positive, but uneven p orbitals, which aren't counted, often outweigh it.", "The isomer shift is against Ir metal, from the density at the nucleus by a straight line that is fitted to the measured shifts of 7 sites. So few sites make the known error itself unsure, and five of them are complex ions, which we calculated in salts of our own choice.", "The remaining notes are on the crystal's structure and ground state.", "In its magnetic order, a distortion shifts atoms by up to 0.01 Å, which is averaged out in the structure that is given."]}, "run_times": {"this_property": ["r²SCAN single point with electric field gradients (12 atoms, 1,152 k-points, spin-polarised): 4.0 min on 16 vCPUs (Intel Xeon).", "r²SCAN single point with electric field gradients on a coarser k-mesh as a check (12 atoms, 486 k-points, spin-polarised): 95 s on 16 vCPUs (Intel Xeon).", "r²SCAN single point (12 atoms, 486 k-points, spin-polarised): 40 s on 16 vCPUs (AMD EPYC).", "Together these used 1.7 vCPU-hours."]}}